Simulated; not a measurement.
{"formula": "La2Cu3AuAs4", "space_group": "P-4m2", "property": "Bader charges", "method": {"name": "r²SCAN, with Bader's analysis of the density", "program": "our DFT code", "known_error": "In our tests on over 100 crystals, our DFT code's and VASP's mean charges of an element differed by 0.01 e in the median, and by about 0.3 e at most, in perchlorates, where our DFT code's match a calculation with all the electrons."}, "notes": ["Sites are numbered by element in the order of the structure's list, and are given only where an element's atoms differ by 0.05 e or more.", "A Bader charge is not an oxidation state: in a salt it's usually smaller, and in an alloy it also counts how the atoms share the space.", "Our own script averages the atoms' charges, and gives any maximum of the density on a bond between two like atoms of a non-metal or metalloid to those atoms.", "Electrons between the atoms, as in an electride, count as an atom's unless the density has a maximum there.", "The values leave out spin–orbit coupling."], "structure": {"cell": {"a": 4.435, "c": 9.792}, "sites": [["La", "2g", 0, 0.5, 0.2577], ["Cu", "1a", 0, 0, 0], ["Cu", "2g", 0, 0.5, 0.6126], ["Au", "1b", 0.5, 0.5, 0], ["As", "1c", 0.5, 0.5, 0.5], ["As", "1d", 0, 0, 0.5], ["As", "2g", 0, 0.5, 0.8555]], "relaxed_in": "r²SCAN", "starting_structure": "a calculated one from the Alexandria database"}, "values": {"mean_charges_e": {"La": 1.65, "Cu": 0.08, "Au": -0.54, "As": -0.75}, "charges_of_unlike_sites_e": {"Cu1": 0.15, "Cu2": 0.04, "As1": -0.72, "As2": -0.72, "As3": -0.77}, "mean_basin_volumes_Å3": {"La": 21.7, "Cu": 13.6, "Au": 21.9, "As": 21.6}}, "ground_state": {"method": "r²SCAN", "program": "our DFT code", "energy_above_hull_meV_per_atom": 79, "magnetic_order": "none"}, "run_times": {"this_property": ["Our DFT code, r²SCAN single point with Bader charges (10 atoms, 486 k-points): 70 s on 4 vCPUs (Intel Xeon)."]}}